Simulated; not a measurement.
{"formula": "LaYGa2", "space_group": "Amm2", "property": "Bader charges", "method": {"name": "r²SCAN, with Bader's analysis of the density", "program": "our DFT code", "known_error": "In our tests on over 100 crystals, our DFT code's and VASP's mean charges of an element differed by 0.01 e in the median, and by about 0.3 e at most, in perchlorates, where our DFT code's match a calculation with all the electrons."}, "notes": ["Sites are numbered by element in the order of the structure's list, and are given only where an element's atoms differ by 0.05 e or more.", "A Bader charge is not an oxidation state: in a salt it's usually smaller, and in an alloy it also counts how the atoms share the space.", "Our own script averages the atoms' charges, and gives any maximum of the density on a bond between two like atoms of a non-metal or metalloid to those atoms.", "Electrons between the atoms, as in an electride, count as an atom's unless the density has a maximum there."], "values": {"mean_charges_e": {"La": 1.28, "Y": 1.55, "Ga": -1.42}, "charges_of_unlike_sites_e": {"Ga1": -1.46, "Ga2": -1.37}, "mean_basin_volumes_Å3": {"La": 25.8, "Y": 19.3, "Ga": 29.8}}, "structure": {"cell": {"a": 4.156, "b": 4.465, "c": 11.285}, "sites": [["La", "2a", 0, 0, 0], ["Y", "2b", 0.5, 0, 0.2732], ["Ga", "2a", 0, 0, 0.7169], ["Ga", "2b", 0.5, 0, 0.5758]], "relaxed_in": "r²SCAN", "starting_structure": "a calculated one from the Open Quantum Materials Database"}, "ground_state": {"method": "r²SCAN", "program": "our DFT code", "energy_above_hull_meV_per_atom": 20, "magnetic_order": "none"}, "run_times": {"this_property": ["Our DFT code, r²SCAN single point with Bader charges (4 atoms, 2,048 k-points): 59 s on 4 vCPUs (AMD EPYC)."]}}